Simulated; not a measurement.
{"formula": "C10H10N4O", "space_group": "Cc", "property": "Bader charges", "method": {"name": "r²SCAN+rVV10, with Bader's analysis of the density", "program": "our DFT code", "known_error": "In our tests on over 100 crystals, our DFT code's and VASP's mean charges of an element differed by 0.01 e in the median, and by about 0.3 e at most, in perchlorates, where our DFT code's match a calculation with all the electrons."}, "notes": ["Sites are numbered by element in the order of the structure's list, and are given only where an element's atoms differ by 0.05 e or more.", "A Bader charge is not an oxidation state: in a salt it's usually smaller, and in an alloy it also counts how the atoms share the space.", "Our own script averages the atoms' charges, and gives any maximum of the density on a bond between two like atoms of a non-metal or metalloid to those atoms.", "The remaining notes are on the crystal's structure and ground state.", "In a crystal of molecules, the gap in r²SCAN+rVV10 was typically 35 to 45% narrower than by G₀W₀ in our tests."], "values": {"mean_charges_e": {"C": 0.24, "H": 0.16, "O": -0.63, "N": -0.85}, "charges_of_unlike_sites_e": {"C1": -0.03, "C2": -0.06, "C3": -0.04, "C4": 0.61, "C5": -0.03, "C6": 1.17, "C7": 0.58, "C8": -0.06, "C9": -0.05, "C10": 0.35, "H1": 0.07, "H2": 0.06, "H3": 0.11, "H4": 0.06, "H5": 0.54, "H6": 0.06, "H7": 0.08, "H8": 0.05, "H9": 0.08, "H10": 0.48, "N1": -0.91, "N2": -1.33, "N3": -0.39, "N4": -0.76}, "mean_basin_volumes_Å3": {"C": 10.1, "H": 5.6, "O": 15.2, "N": 14.3}}, "structure": {"cell": {"a": 4.47, "b": 22.922, "c": 9.219, "beta": 98.49}, "sites": [["C", "4a", 0, 0.0143, 0], ["C", "4a", 0.0055, 0.0911, 0.1785], ["C", "4a", 0.1099, 0.0374, 0.1371], ["C", "4a", 0.1042, 0.3798, 0.9845], ["C", "4a", 0.1761, 0.4016, 0.4468], ["C", "4a", 0.2295, 0.3167, 0.1729], ["C", "4a", 0.2831, 0.3292, 0.0258], ["C", "4a", 0.2846, 0.4553, 0.4051], ["C", "4a", 0.2894, 0.3785, 0.5835], ["C", "4a", 0.4374, 0.1307, 0.845], ["H", "4a", 0.0839, 0.0275, 0.4689], ["H", "4a", 0.0906, 0.1103, 0.2839], ["H", "4a", 0.0865, 0.4035, 0.8822], ["H", "4a", 0.2036, 0.4728, 0.2971], ["H", "4a", 0.2731, 0.2652, 0.3606], ["H", "4a", 0.2096, 0.3365, 0.6159], ["H", "4a", 0.2307, 0.1049, 0.8217], ["H", "4a", 0.2775, 0.0132, 0.2104], ["H", "4a", 0.3812, 0.1719, 0.8937], ["H", "4a", 0.4885, 0.2474, 0.2184], ["O", "4a", 0.1098, 0.2414, 0.5059], ["N", "4a", 0.0315, 0.3573, 0.2036], ["N", "4a", 0.3479, 0.2747, 0.2617], ["N", "4a", 0.4571, 0.3013, 0.9436], ["N", "4a", 0.4591, 0.103, 0.5894]], "relaxed_in": "r²SCAN+rVV10", "starting_structure": "a measured one from the Crystallography Open Database"}, "ground_state": {"method": "r²SCAN+rVV10", "program": "our DFT code", "energy_above_hull_meV_per_atom": 303, "magnetic_order": "none"}, "notes_on_the_results": {"notes": ["The remaining notes are on the crystal's structure and ground state.", "Its volume ends 5% smaller than in the measured structure from which it began. The calculation leaves out thermal and zero-point expansion."]}, "run_times": {"this_property": ["Our DFT code, r²SCAN+rVV10 single point with Bader charges (50 atoms, 108 k-points): 45 s on 16 vCPUs (AMD EPYC)."]}}